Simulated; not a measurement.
{"formula": "BaMg(CO3)2", "space_group": "R-3c", "property": "point defect", "of": {"defect": "La on Ba's site"}, "method": {"name": "r²SCAN supercell at one k-point, searched from several starting structures in PBEsol, relaxed in VASP, given its energies by single points in our DFT code, corrected for its size, and set against HSE06's band edges", "program": "VASP 6.6.1 for the supercells' structures, with our DFT code for their energies, our DFT code for the band edges and the permittivity, and pydefect 0.10.1 for the correction", "known_error": "Twenty donors' levels were 0.15 eV from measured ones on average, but the seven deeper than 0.1 eV were 0.4 off and the worst 1.4; formation energies were 0.5 eV off for Schottky and Frenkel pairs, nearly all in halides, and a like calculation of neutral oxygen vacancies was 0.8 eV off. All those tests but the oxygen vacancies' had VASP's energies for the supercells, and not our DFT code's. The cells weren't relaxed again in our DFT code, which would usually change the energies only slightly. A capture's relaxation and emission peak are more sensitive to that."}, "notes": ["Charges from +1 to −3 were calculated, in a supercell of 80 atoms whose images lie 10.0 Å apart. There, at one mean-value k-point, away from Γ, VASP relaxed 19 defect structures with PBEsol, and then, with r²SCAN, the best at each charge that the defect held. A relaxation stops, often at its first step in the second functional, once it is predicted to gain under 4 meV more in the first or 8 meV in the second, and that gain is counted. One that runs out of steps may have up to 50 meV left. The size correction (after Kumagai and Oba) uses a static permittivity of 8.6 to 13.8 by axis.", "Where La has a partly filled d or f shell, its levels are less sure, since r²SCAN misplaces such a shell.", "The remaining notes are on the crystal's structure and ground state.", "The gap in r²SCAN is typically 20 to 30% too narrow, by our tests."], "caution": "Some of these results are doubtful; see the notes after them.", "values": {"host_band_gap_eV": 6.28, "stable_charges": [1, -1, -3], "further_charges_may_be_stable": true, "transition_levels": [{"charges": "+1/-1", "above_valence_band_eV": 4.74, "below_conduction_band_eV": 1.54}, {"charges": "-1/-3", "above_valence_band_eV": 5.77, "below_conduction_band_eV": 0.51}], "formation_energy_with_fermi_level_at_valence_band_top_eV": {"+1": -2.2, "0": 2.6, "-1": 7.28, "-2": 13.1, "-3": 18.82}, "formation_energy_with_fermi_level_in_mid_gap_eV": 0.94, "growth_for_these_energies": {"favours_the_defect": "most", "chemical_potentials_from_elements_at_0_K_eV": {"La": -5.97, "Ba": -4.78}, "in_equilibrium_with": ["elemental C", "solid BaCO₃ from the Materials Project", "solid La₂(CO₃)₃ from our own calculations", "solid La₂O₂(CO₃) from the Materials Project"]}, "capture_of_a_carrier": {"charge_before": -1, "captures": "hole", "zero_phonon_line_eV": 4.68, "relaxation_energy_eV": 3.01, "mean_phonon_energy_meV": 69, "huang_rhys_factor": null, "classical_barrier_to_nonradiative_capture_eV": 0.23, "emission_peak_if_radiative_eV": 1.67, "emission_width_at_300_K_eV": 1.15}}, "structure": {"cell": {"a": 5.025, "c": 33.491}, "sites": [["Ba", "6a", 0, 0, 0.25], ["Mg", "6b", 0, 0, 0], ["C", "12c", 0, 0, 0.1306], ["O", "36f", 0.0418, 0.482, 0.2962]], "relaxed_in": "r²SCAN", "starting_structure": "a calculated one from the Materials Project"}, "ground_state": {"method": "r²SCAN", "program": "our DFT code", "energy_above_hull_meV_per_atom": 1, "magnetic_order": "none"}, "notes_on_the_results": {"notes": ["Aligned by the mean electrostatic potential, HSE06's valence-band top lies 0.90 eV below r²SCAN's, and its conduction-band bottom 0.44 eV above r²SCAN's, whose gap is 4.94 eV with the supercell's settings. Unless it is said below, a deep level stays put while those edges move, so its depth changes by that edge's shift.", "The formation energies and levels are from single points in our DFT code with r²SCAN, at the same k-point, on the structures that VASP relaxed: the perfect cell's and the defect's at charges of +1, 0, −1, −2 and −3. The elements' energies are our DFT code's too, as the chemical potentials are. The structures, the spins, the orbitals that decide which states count and the relaxation that follows a capture are VASP's. So are r²SCAN's own gap and band edges above, and the energy by which the perfect crystal traps a carrier, which therefore compares only roughly with the energies here.", "The level (+1/−1) takes more than one electron at once, but there the charge 0 lies 0.06 eV higher, so near that a negative U isn't shown. The level (−1/−3) takes more than one electron at once, but there the charge −2 lies 0.05 eV higher, so near that a negative U isn't shown.", "At a charge of +1, it has 12 O at 2.60 to 3.13 Å and 6 C at 3.20 to 3.25 Å, where Ba had 12 O at 2.79 to 3.12 Å and 6 C at 3.30 Å. At a charge of −1, it has 8 O at 2.05 to 3.28 Å and 4 C at 3.08 to 3.44 Å, where Ba had 12 O at 2.79 to 3.12 Å and 6 C at 3.30 Å (of which 2 C are now 3.52 to 3.85 Å away and 4 O are now 3.16 to 3.81 Å away), and lies 0.6 Å off the site, and one O atom has moved 0.9 Å off its site. At a charge of −3, it has 6 O at 2.35 to 3.08 Å and 4 C at 2.77 to 3.21 Å, where Ba had 12 O at 2.79 to 3.12 Å and 6 C at 3.30 Å (of which 3 C are now 3.56 to 3.88 Å away and 6 O are now 3.00 to 3.90 Å away), and lies 0.7 Å off the site.", "At a charge of −1 the defect can capture a hole from the valence-band top, which frees 4.68 eV. The atoms then move, and give 3.01 eV to phonons, so the emission peaks at 1.67 eV. Of that relaxation, 0.38 eV is the correction for the cell's size, mostly for the ions' polarisation beyond it. The motion and its forces are only those within the cell. By the forces that set off that motion, the phonons' mean energy is 69 meV, and so the Huang–Rhys factor is 43. That makes the band 1.08 eV wide at half its height in the cold, and 1.15 eV at 300 K. The two states' parabolas cross 0.23 eV up, which is the classical barrier to capture without light. Any error in HSE06's gap passes into these energies. This capture is at the level (0/−1), 4.68 eV above the valence-band top and 1.60 eV below the conduction-band bottom. That isn't among the levels above, since the state at a charge of 0 misses being stable by 0.06 eV where it comes nearest. In that state, with one unpaired electron and 57% of the atoms' spin on one C, it has 9 O at 2.46 to 2.85 Å and 5 C at 3.02 to 3.49 Å, where Ba had 12 O at 2.79 to 3.12 Å and 6 C at 3.30 Å (of which 1 C is now 3.60 Å away and 3 O are now 3.34 to 3.64 Å away), and lies 0.4 Å off the site. Stiff modes rule the phonons' mean energy, and far softer ones may rule the atoms' motion, so that Huang–Rhys factor can't be trusted. The hole is taken from its band's edge, though by this method it first traps itself in this crystal, by 0.89 eV, which would lower the zero-phonon line by as much. In our tests in GaN, this method's emission peaks were 0.15 to 0.9 eV too low.", "O₂ is taken as no richer than at 1000 K and 1 bar, and all else is at 0 K. With the Fermi level less than 2.20 eV above the valence-band top, or less than 0.01 eV below the conduction-band bottom, its energy is below zero, so it would form until it had pushed the Fermi level back.", "By this method, the last electron at a charge of −3 is bound hardly more deeply, if at all, than one that traps itself in the perfect crystal, which gains 1.67 eV with its self-interaction avoided. So it may belong or pass to the host, and that charge may not be stable. This La has its usual valence at a charge of +1, so at −1 and −3 the last electrons may be trapped on the host's atoms beside it. Only the nearest neighbours are listed, so longer bonds may be left out. HSE06 often makes so wide a gap too narrow, by a few tenths of an eV or, in the widest, by over 2 eV, so levels may lie further from one edge or both than is given, and one just inside the true gap may be missed. The edges' error also passes into the formation energies of charged states, and of those with a shallow or localised carrier."]}, "run_times": {"this_property": ["Our DFT code, r²SCAN single point (20 atoms, 49 k-points): 8 s on 4 vCPUs (AMD EPYC).", "Our DFT code, HSE06 single point (20 atoms, 25 k-points): 23 s on 16 vCPUs (AMD EPYC).", "Our DFT code, r²SCAN single point with band energies (20 atoms, 100 k-points, bands at 4 k-points): 11 s on 4 vCPUs (AMD EPYC).", "Our DFT code, r²SCAN DFPT Γ-point phonons, permittivity and Born charges with their ground state (20 atoms, 49 k-points, further k-points of its own for the field's response): 29 s on 16 vCPUs (AMD EPYC).", "pydefect, finite-size charge corrections, 23 runs: 2 to 4 s each on 4 vCPUs, summing to 51 s.", "Our DFT code, r²SCAN single point, 6 runs (80 atoms, 1 k-point): from 14 s to 38 s (both of those: charged cell) on 4 vCPUs, summing to 2.5 min.", "Its runs, timed or not, include those on the perfect crystal, and any on an element, but not those behind its hull of competing phases."]}}